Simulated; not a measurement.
{"formula": "MnIr6Zn", "space_group": "P4/mmm", "property": "magnetic ground state among collinear orders", "method": {"name": "r²SCAN", "program": "dft", "known_error": "On metals of V to Ni other than oxides and halides in our tests, it told rightly whether a magnet has a net moment or is an antiferromagnet in 82 of 96, made strong magnets' net moments 14% too large on average, and gave moments to 13 of 22 that have no magnetic order. Its competing phases and elements may have used any of our builds. Put on one zero, their energies agreed within 0.13 meV per atom in nine of ten, but about one magnetic run in fifty ended in another state."}, "notes": ["The moments are spins alone, and a site's is that within a sphere whose radius is about 0.4 of its atom's shortest bond.", "The values with spin–orbit coupling rest on a further run, with no atom moved and the spins started along c. All the others leave it out.", "Plain r²SCAN's moments in the antiferromagnetic metals that we tested were about right where the measured ones are large, but 1 to 2 μB too high where those are about 2 μB or less. Plain r²SCAN also gives moments, small or large, to many metals that have no magnetic order."], "caution": "Some of these results are doubtful; see the notes after them.", "structure": {"cell": {"a": 3.836, "c": 7.598}, "sites": [["Mn", "1a", 0, 0, 0], ["Ir", "1c", 0.5, 0.5, 0], ["Ir", "1d", 0.5, 0.5, 0.5], ["Ir", "4i", 0, 0.5, 0.246], ["Zn", "1b", 0, 0, 0.5]], "relaxed_in": "r²SCAN", "starting_structure": "a calculated one from the Alexandria database"}, "values": {"magnetic_order": "antiferromagnetic", "kind_of_order_is_decided_in_this_method": true, "net_moment_μB_per_formula_unit": 0.0, "site_moments_μB": {"Mn": [3.22, -3.22]}, "with_spin_orbit": {"sizes_of_spin_moments_μB": {"Mn": 3.23}}, "without_it_on_the_same_k_points": {"sizes_of_spin_moments_μB": {"Mn": 3.24}}, "list_of_orders": [{"order": "the ground state's order (spins opposed in half of the Mn–Mn pairs at 3.82 Å and none at 7.65 Å)", "energy_meV_per_magnetic_atom": -60}, {"order": "spins opposed in half of the Mn–Mn pairs at 3.82 Å and all at 7.65 Å", "energy_meV_per_magnetic_atom": -36}, {"order": "spins opposed in none of the Mn–Mn pairs at 3.82 Å and all at 7.65 Å", "energy_meV_per_magnetic_atom": -32}, {"order": "parallel spins", "energy_meV_per_magnetic_atom": 0}, {"order": "spins opposed in all of the Mn–Mn pairs at 3.82 Å and all at 7.65 Å", "energy_meV_per_magnetic_atom": 73}]}, "ground_state": {"method": "r²SCAN", "program": "dft", "energy_above_hull_meV_per_atom": 101}, "notes_on_the_results": {"notes": ["By their coarse meshes of k-points, the list's energies can be several meV off.", "Spins are opposed in half of the Mn–Mn pairs at 3.84 Å and in all at 5.43 Å. The spins form alternating (100) layers, 3.8 Å apart.", "This is the lowest state found from six collinear starts. The list's distances and energies, per Mn, are from rougher runs with fewer k-points, on the structure relaxed from parallel spins. With the two compared states relaxed and with the full k-points, this state lies 63 meV per Mn below parallel spins. The list leaves out further states, from +97 up."]}}